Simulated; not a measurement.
{"formula": "SiC", "space_group": "P3m1", "property": "dielectric response", "method": {"name": "r²SCAN perturbation theory, at 0 K", "program": "dft", "known_error": "In our tests against measurements, in r²SCAN, electronic permittivities of main-group and closed-shell compounds were typically 4% too high (65 crystals), and static ones under 20 were 4% off (85, mostly measured at room temperature)."}, "notes": ["The indices and the reflectance, at normal incidence, hold well below the gap and above the vibrations, and the polarisability is by Clausius and Mossotti's relation. A single permittivity is a mean over directions, and the single index and the reflectance follow from the mean electronic permittivity. The principal indices are listed lowest first, and the birefringence is their spread.", "Tensors have x along a and y in the plane of a and b, and a Born tensor is that of the atom at its site's listed position, with a row for each direction of the field. An element's sites are numbered in the structure's order.", "The listed frequencies are harmonic, at Γ and transverse, with each degenerate set given once. Stability away from Γ wasn't calculated.", "The static permittivity is for a cell that keeps its shape, so it leaves out any part from a piezoelectric strain.", "The remaining notes are on the crystal's structure and ground state.", "The gap in r²SCAN is typically 20 to 30% too narrow, by our tests."], "caution": "Some of these results are doubtful; see the notes after them.", "values": {"static_permittivity": 9.91, "electronic_permittivity": 6.6, "ionic_permittivity": 3.31, "refractive_index": 2.57, "principal_refractive_indices": [2.558, 2.558, 2.591], "birefringence": 0.033, "reflectance_below_the_gap": 0.193, "electronic_polarisability_Å3_per_formula_unit": 3.21, "static_permittivity_tensor": [[9.79, 0, 0], [0, 9.79, 0], [0, 0, 10.2]], "electronic_permittivity_tensor": [[6.54, 0, 0], [0, 6.54, 0], [0, 0, 6.71]], "born_charges_e": [{"site": "Si1", "mean": 2.74, "tensor": [[2.72, 0, 0], [0, 2.72, 0], [0, 0, 2.78]]}, {"site": "Si2", "mean": 2.76, "tensor": [[2.7, 0, 0], [0, 2.7, 0], [0, 0, 2.87]]}, {"site": "Si3", "mean": 2.75, "tensor": [[2.72, 0, 0], [0, 2.72, 0], [0, 0, 2.8]]}, {"site": "Si4", "mean": 2.74, "tensor": [[2.72, 0, 0], [0, 2.72, 0], [0, 0, 2.78]]}, {"site": "Si5", "mean": 2.76, "tensor": [[2.7, 0, 0], [0, 2.7, 0], [0, 0, 2.88]]}, {"site": "Si6", "mean": 2.74, "tensor": [[2.72, 0, 0], [0, 2.72, 0], [0, 0, 2.78]]}, {"site": "Si7", "mean": 2.76, "tensor": [[2.7, 0, 0], [0, 2.7, 0], [0, 0, 2.87]]}, {"site": "Si8", "mean": 2.66, "tensor": [[2.69, 0, 0], [0, 2.69, 0], [0, 0, 2.6]]}, {"site": "Si9", "mean": 2.75, "tensor": [[2.72, 0, 0], [0, 2.72, 0], [0, 0, 2.8]]}, {"site": "Si10", "mean": 2.66, "tensor": [[2.69, 0, 0], [0, 2.69, 0], [0, 0, 2.6]]}, {"site": "Si11", "mean": 2.66, "tensor": [[2.69, 0, 0], [0, 2.69, 0], [0, 0, 2.61]]}, {"site": "Si12", "mean": 2.66, "tensor": [[2.69, 0, 0], [0, 2.69, 0], [0, 0, 2.61]]}, {"site": "Si13", "mean": 2.66, "tensor": [[2.69, 0, 0], [0, 2.69, 0], [0, 0, 2.61]]}, {"site": "Si14", "mean": 2.66, "tensor": [[2.69, 0, 0], [0, 2.69, 0], [0, 0, 2.61]]}, {"site": "Si15", "mean": 2.74, "tensor": [[2.72, 0, 0], [0, 2.72, 0], [0, 0, 2.79]]}, {"site": "Si16", "mean": 2.74, "tensor": [[2.72, 0, 0], [0, 2.72, 0], [0, 0, 2.79]]}, {"site": "Si17", "mean": 2.76, "tensor": [[2.7, 0, 0], [0, 2.7, 0], [0, 0, 2.87]]}, {"site": "Si18", "mean": 2.74, "tensor": [[2.72, 0, 0], [0, 2.72, 0], [0, 0, 2.78]]}, {"site": "Si19", "mean": 2.76, "tensor": [[2.7, 0, 0], [0, 2.7, 0], [0, 0, 2.88]]}, {"site": "Si20", "mean": 2.74, "tensor": [[2.72, 0, 0], [0, 2.72, 0], [0, 0, 2.78]]}, {"site": "Si21", "mean": 2.76, "tensor": [[2.7, 0, 0], [0, 2.7, 0], [0, 0, 2.87]]}, {"site": "C1", "mean": -2.73, "tensor": [[-2.69, 0, 0], [0, -2.69, 0], [0, 0, -2.8]]}, {"site": "C2", "mean": -2.72, "tensor": [[-2.71, 0, 0], [0, -2.71, 0], [0, 0, -2.75]]}, {"site": "C3", "mean": -2.74, "tensor": [[-2.72, 0, 0], [0, -2.72, 0], [0, 0, -2.79]]}, {"site": "C4", "mean": -2.73, "tensor": [[-2.69, 0, 0], [0, -2.69, 0], [0, 0, -2.8]]}, {"site": "C5", "mean": -2.72, "tensor": [[-2.71, 0, 0], [0, -2.71, 0], [0, 0, -2.75]]}, {"site": "C6", "mean": -2.73, "tensor": [[-2.69, 0, 0], [0, -2.69, 0], [0, 0, -2.8]]}, {"site": "C7", "mean": -2.72, "tensor": [[-2.71, 0, 0], [0, -2.71, 0], [0, 0, -2.75]]}, {"site": "C8", "mean": -2.72, "tensor": [[-2.72, 0, 0], [0, -2.72, 0], [0, 0, -2.7]]}, {"site": "C9", "mean": -2.75, "tensor": [[-2.72, 0, 0], [0, -2.72, 0], [0, 0, -2.8]]}, {"site": "C10", "mean": -2.71, "tensor": [[-2.72, 0, 0], [0, -2.72, 0], [0, 0, -2.7]]}, {"site": "C11", "mean": -2.72, "tensor": [[-2.72, 0, 0], [0, -2.72, 0], [0, 0, -2.71]]}, {"site": "C12", "mean": -2.72, "tensor": [[-2.72, 0, 0], [0, -2.72, 0], [0, 0, -2.71]]}, {"site": "C13", "mean": -2.72, "tensor": [[-2.72, 0, 0], [0, -2.72, 0], [0, 0, -2.71]]}, {"site": "C14", "mean": -2.72, "tensor": [[-2.72, 0, 0], [0, -2.72, 0], [0, 0, -2.71]]}, {"site": "C15", "mean": -2.74, "tensor": [[-2.72, 0, 0], [0, -2.72, 0], [0, 0, -2.79]]}, {"site": "C16", "mean": -2.73, "tensor": [[-2.69, 0, 0], [0, -2.69, 0], [0, 0, -2.81]]}, {"site": "C17", "mean": -2.72, "tensor": [[-2.71, 0, 0], [0, -2.71, 0], [0, 0, -2.75]]}, {"site": "C18", "mean": -2.73, "tensor": [[-2.69, 0, 0], [0, -2.69, 0], [0, 0, -2.8]]}, {"site": "C19", "mean": -2.72, "tensor": [[-2.71, 0, 0], [0, -2.71, 0], [0, 0, -2.75]]}, {"site": "C20", "mean": -2.73, "tensor": [[-2.69, 0, 0], [0, -2.69, 0], [0, 0, -2.8]]}, {"site": "C21", "mean": -2.72, "tensor": [[-2.71, 0, 0], [0, -2.71, 0], [0, 0, -2.75]]}], "infrared_active_frequencies_cm-1": [46, 46, 84, 84, 90, 91, 130, 131, 166, 167, 167, 167, 197, 197, 222, 222, 240, 244, 246, 247, 256, 257, 266, 266, 271, 271, 322, 323, 392, 393, 456, 457, 509, 516, 559, 561, 594, 596, 614, 615, 769, 769, 770, 770, 771, 772, 775, 780, 781, 782, 785, 786, 789, 790, 791, 794, 794, 797, 797, 799, 799, 800, 846, 846, 856, 857, 874, 874, 892, 896, 913, 914, 930, 931, 945, 946, 959, 959, 966, 967, 971, 973], "permittivity_that_each_adds": [0.0, 0.0, 0.0, 0.0, 0.0, 0.0, 0.0, 0.0, 0.0, 0.0, 0.0, 0.0, 0.0, 0.0, 0.0, 0.0, 0.0, 0.0, 0.0, 0.0, 0.0, 0.0, 0.0, 0.0, 0.0, 0.0, 0.0, 0.0, 0.0, 0.0, 0.0, 0.0, 0.0, 0.0, 0.0, 0.0, 0.0, 0.0, 0.0, 0.0, 0.0, 0.0, 0.0, 0.0, 0.0, 0.0, 0.0, 0.0, 0.0, 0.0, 0.0, 0.0, 0.0, 0.0, 1.15, 0.0, 0.0, 0.0, 0.02, 0.0, 0.59, 1.55, 0.0, 0.0, 0.0, 0.0, 0.0, 0.0, 0.0, 0.0, 0.0, 0.0, 0.0, 0.0, 0.0, 0.0, 0.0, 0.0, 0.0, 0.0, 0.0, 0.0], "other_optical_frequencies_cm-1": [], "highest_polar_longitudinal_frequency_cm-1": 978}, "measured": ["Measured on SiC (3C, F-43m): electronic permittivity 6.52 (300 K).", "Measured on SiC (3C, F-43m): electronic permittivity 6.52 (index squared extrapolated to zero photon energy, refractive index extrapolation).", "Measured on SiC (phase not stated): electronic permittivity 6.6.", "Measured on SiC (3C (zinc blende), F-43m): highest zone-centre phonon 797.5 cm⁻¹ (292 K, FTIR reflectance).", "Measured on SiC (3-layer polytype, F-43m): highest zone-centre phonon 795 cm⁻¹ (Raman).", "Measured on SiC (phase not stated): refractive index 2.654.", "Measured on SiC (moissanite, P63mc): refractive index 2.69 (single crystal).", "Measured on SiC (4H, P63mc): refractive index 2.698 (at 498 nm).", "Measured on SiC (phase not stated): size of the birefringence 0.043 (visible).", "Measured on SiC (moissanite, P63mc): size of the birefringence 0.043 (synthetic).", "Measured on SiC (phase not stated): size of the birefringence 0.043 (single crystal, at 589 nm).", "Measured on SiC (4H, P63mc): static permittivity 10.1 (298 K).", "Measured on SiC (hexagonal (α), P63mc): static permittivity 10.", "Measured on SiC (phase not stated): static permittivity 10 (at high frequency).", "Measured on SiC (3C, F-43m): zone-centre LO phonon 971 cm⁻¹ (single crystal, 298 K, Raman).", "Measured on SiC (3C, F-43m): zone-centre LO phonon 972 cm⁻¹ (bulk value).", "Measured on SiC (phase not stated): zone-centre LO phonon 970 cm⁻¹ (infrared lattice spectrum)."], "structure": {"cell": {"a": 3.079, "c": 52.865}, "sites": [["Si", "1a", 0, 0, 0], ["Si", "1a", 0, 0, 0.0953], ["Si", "1a", 0, 0, 0.238], ["Si", "1a", 0, 0, 0.4285], ["Si", "1a", 0, 0, 0.5238], ["Si", "1a", 0, 0, 0.7142], ["Si", "1a", 0, 0, 0.8095], ["Si", "1b", "1/3", "2/3", 0.0477], ["Si", "1b", "1/3", "2/3", 0.1905], ["Si", "1b", "1/3", "2/3", 0.3333], ["Si", "1b", "1/3", "2/3", 0.4761], ["Si", "1b", "1/3", "2/3", 0.619], ["Si", "1b", "1/3", "2/3", 0.7619], ["Si", "1b", "1/3", "2/3", 0.9048], ["Si", "1c", "2/3", "1/3", 0.1429], ["Si", "1c", "2/3", "1/3", 0.2856], ["Si", "1c", "2/3", "1/3", 0.3809], ["Si", "1c", "2/3", "1/3", 0.5714], ["Si", "1c", "2/3", "1/3", 0.6667], ["Si", "1c", "2/3", "1/3", 0.8571], ["Si", "1c", "2/3", "1/3", 0.9524], ["C", "1a", 0, 0, 0.0357], ["C", "1a", 0, 0, 0.131], ["C", "1a", 0, 0, 0.2738], ["C", "1a", 0, 0, 0.4642], ["C", "1a", 0, 0, 0.5595], ["C", "1a", 0, 0, 0.7499], ["C", "1a", 0, 0, 0.8453], ["C", "1b", "1/3", "2/3", 0.0835], ["C", "1b", "1/3", "2/3", 0.2262], ["C", "1b", "1/3", "2/3", 0.3691], ["C", "1b", "1/3", "2/3", 0.512], ["C", "1b", "1/3", "2/3", 0.6548], ["C", "1b", "1/3", "2/3", 0.7977], ["C", "1b", "1/3", "2/3", 0.9406], ["C", "1c", "2/3", "1/3", 0.1786], ["C", "1c", "2/3", "1/3", 0.3213], ["C", "1c", "2/3", "1/3", 0.4166], ["C", "1c", "2/3", "1/3", 0.6071], ["C", "1c", "2/3", "1/3", 0.7024], ["C", "1c", "2/3", "1/3", 0.8928], ["C", "1c", "2/3", "1/3", 0.9881]], "relaxed_in": "r²SCAN", "starting_structure": "a calculated one from the Materials Project"}, "ground_state": {"method": "r²SCAN", "program": "dft", "energy_above_hull_meV_per_atom": 0, "magnetic_order": "none"}, "notes_on_the_results": {"notes": ["The k-mesh may be coarse for the vibrations. It wasn't refined further, since a small error in their forces would change the static permittivity by under 4%.", "Of the 3.31 that the ions add to the mean permittivity, 1.55 comes from the vibration at 800 cm⁻¹ (kinetic energy 70% C and 30% Si), 1.15 from that at 791 cm⁻¹ (70% C and 30% Si) and 0.59 from that at 799 cm⁻¹ (70% C and 30% Si). The polar vibrations' mean frequency, weighted by what each adds and taken over inverse squares, is 797 cm⁻¹.", "The lowest optical vibration's kinetic energy is 70% Si and 30% C, and the highest one's 70% C and 30% Si."]}, "run_times": {"this_property": ["r²SCAN DFPT Γ-point phonons, permittivity and Born charges with their ground state (42 atoms, 64 k-points, further k-points of its own for the field's response): 2.0 min on 16 vCPUs (AMD EPYC)."]}}